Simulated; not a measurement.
{"formula": "HfZr2Zn3", "space_group": "P4/mmm", "property": "relaxed structure and formation energy", "method": {"name": "r²SCAN", "program": "dft", "known_error": "On alloys and other crystals with few anions or none in our tests, it missed measured formation enthalpies by 0.05 eV per atom and volumes by 1.5% on average. Its competing phases and elements may have used any of our builds. Put on one zero, their energies agreed within 0.13 meV per atom in nine of ten, but about one magnetic run in fifty ended in another state."}, "notes": ["A learned potential took the relaxation's first steps, and DFT finished it. No distortion of lower symmetry was looked for, except any that an order of spins or orbitals brings, so the crystal may be unstable against one.", "The values with spin–orbit coupling rest on a further run, with no atom moved. All the others leave it out.", "The hull is built from a list of measured and predicted phases of these elements, in the same method. Most of those were relaxed by a learned potential and then loosely by DFT, which in a few left the potential's cell as it was.", "In our tests the cohesive energies of 22 transition metals missed by 0.4 eV per atom on average, and a compound carries its elements' errors in proportion.", "The states at the Fermi level are averaged over about 0.1 eV.", "A label such as Zn1 counts that element's sites, in the structure's order.", "The formation energy is relative to hcp Hf, ω-Zr (lower in r²SCAN than its usual form) and hcp Zn.", "Our list of phases has no other structure of this formula, so none was compared."], "structure": {"cell": {"a": 3.303, "c": 9.954}, "sites": [["Hf", "1a", 0, 0, 0], ["Zr", "2g", 0, 0, 0.332], ["Zn", "1d", 0.5, 0.5, 0.5], ["Zn", "2h", 0.5, 0.5, 0.1614]], "relaxed_in": "r²SCAN", "before_relaxation": {"source": "a calculated one from the Alexandria database", "space_group": "P4/mmm", "cell": {"a": 3.326, "c": 10.005}, "sites": [["Hf", "1a", 0, 0, 0], ["Zr", "2g", 0, 0, 0.3321], ["Zn", "1d", 0.5, 0.5, 0.5], ["Zn", "2h", 0.5, 0.5, 0.1616]]}}, "values": {"formation_energy_eV_per_atom": -0.295, "energy_above_hull_meV_per_atom": 10, "cohesive_energy_eV_per_atom": 3.99, "band_gap_eV": 0.0, "states_at_fermi_level_per_eV_per_atom": 0.16, "unenhanced_sommerfeld_coefficient_mJ_per_K2_per_mol_of_atoms": 0.38, "density_g_per_cm3": 8.52, "volume_Å3_per_atom": 18.1, "magnetic_order": "none", "formation_energy_with_spin_orbit_eV_per_atom": -0.296, "band_gap_with_spin_orbit_eV": 0.0, "states_at_fermi_level_with_spin_orbit_per_eV_per_atom": 0.17, "dimensions_of_bonding": 3, "is_polar": false, "nearest_neighbours_Å": {"Hf–Zn": 2.84, "Zr–Zn": 2.87}, "neighbours": {"Hf": "8 Zn at 2.84 Å, 4 Hf at 3.30 Å and 2 Zr at 3.30 Å", "Zr": "8 Zn (4 at 2.87 and 4 at 2.89 Å), 5 Zr (4 at 3.30 and 1 at 3.34 Å) and 1 Hf at 3.30 Å", "Zn1": "8 Zr at 2.87 Å and 6 Zn (4 at 3.30 and 2 at 3.37 Å)", "Zn2": "4 Hf at 2.84 Å, 4 Zr at 2.89 Å and 6 Zn (1 at 3.21, 4 at 3.30 and 1 at 3.37 Å)"}, "lowest_mixture_of_other_formulas": [{"formula": "ZrZn", "space_group": "Pm-3m", "share_of_atoms": 0.5, "formation_energy_eV_per_atom": -0.322, "structure_is_from": "the Materials Project"}, {"formula": "Hf2Zn", "space_group": "I4/mmm", "share_of_atoms": 0.25, "formation_energy_eV_per_atom": -0.202, "structure_is_from": "the Materials Project"}, {"formula": "ZrZn2", "space_group": "Fd-3m", "share_of_atoms": 0.25, "formation_energy_eV_per_atom": -0.374, "structure_is_from": "the Materials Project"}], "energy_above_that_mixture_meV_per_atom": 10}, "notes_on_the_results": {"notes": ["The relaxed crystal is itself among the listed phases, one from Alexandria.", "No lower state came from starting with parallel spins.", "It has no gap, as the valence and conduction bands overlap, by at least 0.65 eV.", "With spin–orbit coupling it has no gap, as the valence and conduction bands overlap by at least 0.53 eV. Without it there is none, as they overlap by at least 0.65 eV. The two overlaps come from different k-points, so a change in them needn't all be the coupling's."]}, "run_times": {"relaxation_and_ground_state": ["The learned potential PET-MAD, first guess at the structure, which DFT may not use (6 atoms): 10 s on 4 vCPUs (AMD EPYC).", "r²SCAN single point, 5 runs (6 atoms): from 8 s (288 k-points, light settings) to 20 s (288 k-points, spin-polarised, light settings) on 4 vCPUs (Intel Xeon), summing to 79 s.", "r²SCAN relaxation (6 atoms, 384 k-points, 4 steps): 14 s on 4 vCPUs (Intel Xeon).", "r²SCAN single point with band energies, 3 runs (6 atoms, 392 k-points): from 18 s (bands at 30 k-points) to 32 s (bands at 205 k-points) on 4 vCPUs (Intel Xeon), summing to 69 s.", "r²SCAN single point with band energies (6 atoms, 392 k-points, bands at 590 k-points): 8 s on 16 vCPUs (AMD EPYC).", "r²SCAN single point with density of states (6 atoms, 144 k-points, 1,152-point k-mesh for the density of states): 20 s on 4 vCPUs (Intel Xeon).", "r²SCAN+SOC single point with density of states (6 atoms, 144 k-points, 1,152-point k-mesh for the density of states): 12 s on 16 vCPUs (AMD EPYC).", "r²SCAN+SOC single point with band energies (6 atoms, 144 k-points, bands at 12 k-points): 30 s on 4 vCPUs (Intel Xeon).", "Together these used 20 vCPU-minutes."]}}